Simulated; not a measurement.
{"formula": "CsCuBrF2", "space_group": "Cmcm", "property": "relaxed structure and formation energy", "method": {"name": "r²SCAN", "program": "dft", "known_error": "On oxides and halides in our tests, it missed measured formation enthalpies by 0.07 eV per atom and volumes by 1% on average. Its competing phases and elements may have used any of our builds. Put on one zero, their energies agreed within 0.13 meV per atom in nine of ten, but about one magnetic run in fifty ended in another state."}, "notes": ["A learned potential took the relaxation's first steps, and DFT finished it. No distortion of lower symmetry was looked for, except any that an order of spins or orbitals brings, so the crystal may be unstable against one.", "The hull is built from a list of measured and predicted phases of these elements, in the same method. Most of those were relaxed by a learned potential and then loosely by DFT, which in a few left the potential's cell as it was.", "In our tests the cohesive energies of 22 transition metals missed by 0.4 eV per atom on average, and a compound carries its elements' errors in proportion.", "The formation energy is relative to bcc Cs, fcc Cu, solid Br₂ and F₂ molecules.", "Our list of phases has no other structure of this formula, so none was compared.", "r²SCAN can choose the wrong magnetic order, or give one to a crystal that really has none."], "caution": "Some of these results are doubtful; see the notes after them.", "values": {"formation_energy_eV_per_atom": -1.886, "energy_above_hull_meV_per_atom": 53, "cohesive_energy_eV_per_atom": 3.42, "band_gap_eV": 0.82, "gap_is_direct": false, "least_direct_gap_eV": 0.92, "density_g_per_cm3": 4.81, "volume_Å3_per_atom": 21.71, "magnetic_order": "antiferromagnetic", "kind_of_order_is_decided_in_this_method": true, "net_moment_μB_per_formula_unit": 0.0, "dimensions_of_bonding": 3, "is_polar": false, "nearest_neighbours_Å": {"Cu–F": 1.81, "Cu–Br": 2.82, "Cs–F": 2.97}, "neighbours": {"Cs": "6 F at 2.97 Å and 3 Br (1 at 3.62 and 2 at 3.88 Å)", "Cu": "2 F at 1.81 Å (180° apart) and 4 Br at 2.82 Å [CuF₂Br₄ octahedron]", "Br": "4 Cu at 2.82 Å and 3 Cs (1 at 3.62 and 2 at 3.88 Å)", "F": "1 Cu at 1.81 Å and 3 Cs at 2.97 Å"}, "shortest_distances_of_other_pairs_Å": {"Cu–Cu": 3.9}, "lowest_mixture_of_other_formulas": [{"formula": "CsCu2F5", "space_group": "P2_1/c", "share_of_atoms": 0.4, "formation_energy_eV_per_atom": -2.166}, {"formula": "Cs2CuBr4", "space_group": "Pnma", "share_of_atoms": 0.35, "formation_energy_eV_per_atom": -1.382, "structure_is_from": "the Materials Project"}, {"formula": "CsCuF3", "space_group": "I4/mcm", "share_of_atoms": 0.25, "formation_energy_eV_per_atom": -2.352, "structure_is_by_analogy": true}], "energy_above_that_mixture_meV_per_atom": 53}, "structure": {"cell": {"a": 4.006, "b": 13.894, "c": 7.802}, "sites": [["Cs", "4c", 0, 0.2679, 0.25], ["Cu", "4a", 0, 0, 0], ["Br", "4c", 0, 0.5287, 0.25], ["F", "8f", 0, 0.1282, 0.5388]], "relaxed_in": "r²SCAN", "before_relaxation": {"source": "a calculated one from the Alexandria database", "space_group": "Cmcm", "cell": {"a": 4.019, "b": 14.123, "c": 7.898}, "sites": [["Cs", "4c", 0, 0.2689, 0.25], ["Cu", "4a", 0, 0, 0], ["Br", "4c", 0, 0.5257, 0.25], ["F", "8f", 0, 0.1294, 0.5343]]}}, "notes_on_the_results": {"notes": ["Through its 4 Br and 2 F, Cu shares edges with 4 Cu, and corners with 4 Cu (Cu–Br–Cu 164°). That count leaves out Cs.", "The band gap is indirect, from the zone-boundary point k = (0, 1, 0) to the zone-boundary point k = (0.5, 0.5, 0.5). The least direct gap lies at the zone-boundary point k = (0.5, 0.5, 0). Here k is in the reciprocal axes of the conventional cell.", "Without a U, the gap in r²SCAN of a compound with moments on an open d shell can be several times too narrow."]}, "run_times": {"relaxation_and_ground_state": ["The learned potential PET-MAD, first guess at the structure, which DFT may not use (10 atoms): 16 s on 4 vCPUs (Intel Xeon).", "r²SCAN single point, 8 runs: from 26 s (10 atoms, 48 k-points, spin-polarised) to 73 s (20 atoms, 48 k-points, spin-polarised, light settings) on 4 vCPUs (Intel Xeon), summing to 6.7 min.", "r²SCAN single point, 5 runs (spin-polarised): from 12 s (20 atoms, 48 k-points, light settings) to 16 s (10 atoms, 162 k-points) on 16 vCPUs (Intel Xeon), summing to 69 s.", "r²SCAN relaxation, 2 runs (10 atoms, spin-polarised): 20 s (96 k-points, 4 steps) and 47 s (192 k-points, 5 steps) on 16 vCPUs (Intel Xeon).", "r²SCAN single point with band energies, 3 runs (10 atoms, 162 k-points, spin-polarised): from 15 s (bands at 29 k-points) to 46 s (bands at 170 k-points) on 16 vCPUs (Intel Xeon), summing to 79 s.", "Together these used 85 vCPU-minutes."]}}